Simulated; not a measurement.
{"formula": "Ra2YUO6", "space_group": "I4/m", "property": "orbital make-up of the electronic states", "method": {"name": "r²SCAN+U (U = 1 eV on uranium), with Löwdin's projections of the states", "program": "dft", "known_error": "We haven't tested it with a U on an f shell, and without a U another choice of orbitals often changes a share by 10 to 60% of itself, and typically moves a centre by 0.1 eV, or by 0.3 for an early metal's d and 0.7 for a metal's p."}, "notes": ["The DFT code projects the states on free atoms' orbitals, made orthogonal by Löwdin's method, and our own script averages over energy, so counts and shares are approximate.", "A shell's centre is the mean energy of the middle 80% of its filled states, over all its element's atoms, and its marks are the means around their 10% and 90% points. Its count includes its share of the bonds, so a formally empty shell has one too.", "What a shell has below the lowest energy that is counted, as in the 2s bands of N, O and F, is left out, so its count can be short.", "Energies are from the valence-band top, and states are counted down to −12 eV. A shell may have gaps between its marks, so its centre is a mean and needn't be a level. Weight in a distant band can pull a mark far out, and the centre too.", "The U lowers the filled states of the shell that it acts on and raises the empty ones, so these figures depend on its size.", "In reality the 5f states of U are much changed by spin–orbit coupling and by correlation, which are left out, so their figures are only a rough guide.", "The shares of the highest filled and the lowest empty state are means over any states that are degenerate with them. Those within 0.3 eV can differ, since a flatter band nearby can outweigh that state.", "The rest of the states lies in shells that aren't named, such as most elements' outer s, or in no orbital, as between the atoms. Most metals' empty p shells aren't projected on, so their neighbours' counts and shares take in part of that weight.", "The empty d shell of Ra is projected on for the shares, and not for the counts.", "The d shells of Ra, Y and U are wide enough to take in part of the neighbours' states, so their weight in the filled states can be too high.", "The remaining notes are on the crystal's structure and ground state.", "Nearly all the compounds of Ra from which the hull is built are copies of like elements' compounds, so a missing competing phase is likelier than usual.", "The ground state's moments on uranium are the spins alone, without the orbital moments that spin–orbit coupling brings. The real moments on uranium, and their order, may be quite different, or they may vanish.", "In our tests on UO₂, CeO₂ and CeF₃, the gap in r²SCAN+U was about 1 to 3 eV too narrow (against the measured gaps in Chen and Kaltsoyannis, J. Phys. Chem. C 126, 11426, 2022; Lukens et al., Chemical Science, 2023; and Itoh et al., Journal of Luminescence, 2009).", "With spin–orbit coupling a gap in r²SCAN+U is usually too narrow, so it needn't be nearer the real one than the gap without.", "r²SCAN+U can choose the wrong magnetic order, or give one to a crystal that really has none."], "caution": "The crystal's structure or ground state is in some doubt; see the notes after the results.", "values": {"filled_shells": {"Y 4d": {"electrons_per_atom": 1.3, "centre_eV": -3.41, "lower_mark_eV": -6.2, "upper_mark_eV": -2.2}, "U 6d": {"electrons_per_atom": 1.8, "centre_eV": -3.79, "lower_mark_eV": -7.0, "upper_mark_eV": -3.1}, "U 5f": {"electrons_per_atom": 2.6, "centre_eV": -1.6, "lower_mark_eV": -3.1, "upper_mark_eV": 0.0}, "O 2p": {"electrons_per_atom": 4.9, "centre_eV": -2.76, "lower_mark_eV": -4.1, "upper_mark_eV": -1.6}}, "shares_within_0.3_eV_of_the_valence_band_top_percent": {"U 5f": 99, "the rest": 1}, "shares_within_0.3_eV_of_the_conduction_band_bottom_percent": {"U 5f": 86, "O 2p": 6, "Y 4d": 4, "Ra 6d": 2, "the rest": 2}, "shares_of_the_highest_filled_state_percent": {"U 5f": 99, "the rest": 1}, "shares_of_the_lowest_empty_state_percent": {"U 5f": 83, "Y 4d": 9, "Ra 6d": 4, "O 2p": 3, "the rest": 1}}, "structure": {"cell": {"a": 6.212, "c": 8.85}, "sites": [["Ra", "4d", 0, 0.5, 0.25], ["Y", "2a", 0, 0, 0], ["U", "2b", 0, 0, 0.5], ["O", "4e", 0, 0, 0.2557], ["O", "8h", 0.2253, 0.2865, 0]], "relaxed_in": "r²SCAN+U (U = 1 eV on uranium)", "starting_structure": "a guess, made by putting other elements into another crystal's structure, with its cell estimated from like compounds, by learned potentials and a fit to DFT's volumes"}, "ground_state": {"method": "r²SCAN+U", "program": "dft", "energy_above_hull_meV_per_atom": 0, "magnetic_order": "antiferromagnetic", "kind_of_order_is_decided_in_this_method": false}, "notes_on_the_results": {"notes": ["The remaining notes are on the crystal's structure and ground state.", "The magnetic order is undecided, since the lowest states are too close to rank with confidence.", "The gap depends on the order: in r²SCAN+U and on the same k-points, another state, with a net moment of 1.0 μB per formula unit, has a gap that is 0.06 eV narrower.", "The electrons with a U may settle in several states, and this is the lowest that a search found in this cell."]}, "run_times": {"this_property": ["r²SCAN+U single point with density of states, 2 runs (20 atoms, 75 k-points, 726-point k-mesh for the density of states, spin-polarised): 3.9 to 4.5 min each on 16 vCPUs (Intel Xeon).", "Of these, the runs added for the analysis of the shells (methods run: r²SCAN+U) used 62 vCPU-minutes.", "Of these, the runs added for the analysis of the band edges (methods run: r²SCAN+U) used 71 vCPU-minutes.", "A calculation may also rest on runs that weren't added for it."]}}